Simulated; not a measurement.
{"material": "amorphous SiO₂/largely crystalline HfO₂ with an oxide layer of 75% P and 25% Al", "family": "dipole layers between amorphous silica and largely crystalline hafnia", "design": {"dopant": "P", "codopant": "Al", "share": 25}, "added_cations_1e14_per_cm2": {"Al": 1.81, "P": 5.44}, "method": "Learned potentials made this structure. NEP89 quenched the two films, and PET-MAD relaxed them, and then, with every mass set to 25 u, melted the middle of the stack at 5000 K, held it at 3200 K for 4.5 ps, cooled it to 1400 K in 9 ps and then to 100 K, and relaxed it. r²SCAN at 500 eV (PAW, Γ point, dipole correction) then relaxed it for up to 12 steps, towards 0.12 eV/Å. Atoms tagged 0 stayed where the potentials put them, and those tagged 2 moved as one body. The undoped stacks' and crystalline oxides' values were calculated beforehand in the DFT code, with the same PAW files. A threshold shift is the vacuum step of a blank, which is the same stack with a layer of HfO₂, less this stack's. In trials with P alone, no chain of bonds joined the silica to the hafnia in 3 of 16 cells. The shift of such a cell is that of two separate faces with the oxide between them, and not of a bonded gate stack.", "check_against_measurements": "This method missed its check: for six elements, differences between mean shifts were 0.32 V off, where 0.25 was allowed and predicting no change gives 0.44. That supports a large change's direction, and not its size. The other quantities are unchecked. Measured with Al alone, in other stacks: +40 mV for each 10¹⁴/cm² (Suarez-Segovia et al., IEEE Electron Device Letters), and +0.12 V for 0.56 nm of its oxide (Zheng et al., IEEE Transactions on Electron Devices, 2022). No measured shift was compared for P.", "limits": "There is no silicon channel, gate metal or fixed charge, and the layer was put at the interface by hand. The potentials have no explicit long-range electrostatics. PET-MAD's energies favour large dipoles more than r²SCAN's do, so it probably exaggerates differences between layers. The slab's free faces can set its gap. The melt's height is fixed by an assumed volume for each oxide, which the added thickness mostly repeats.", "note": "This is one small glass. Its step scatters from glass to glass by 0.6 to 1.2 V, depending on the layer, so only the mean of many is a prediction. A state's shares are as the DFT code divides it among the atoms, and another division would give other shares.", "zero_of_the_shifts": "The blank only adds HfO₂ to HfO₂, which should shift nothing, yet its vacuum step lies 0.26 ± 0.05 V from that of the stack with no layer, for an unknown cause. So the zero of these shifts is unsure by about that much, and those from the blank were mostly more negative than the measured ones.", "threshold_shift_of_all_cells_V": {"mean": -0.291, "standard_error": 0.093, "cells": 126, "mean_from_the_stack_with_no_layer": -0.027}, "r2SCAN": {"vacuum_step_hafnia_less_silica_eV": -0.315, "slab_gap_eV": 4.022, "highest_filled_state_shares": {"O": 0.94, "Si": 0.0, "Hf": 0.0, "P": 0.05, "Al": 0.01}, "lowest_empty_state_shares": {"O": 0.63, "Si": 0.34, "Hf": 0.0, "P": 0.01, "Al": 0.01}, "threshold_shift_V": -1.278, "largest_force_left_eV_per_angstrom": 0.111, "dopants": {"Al": {"effective_coordination_number": 3.9, "oxygen_bond_angstrom": 1.748, "share_of_its_oxygens_on_Si": 0.12, "share_of_its_oxygens_on_Hf": 0.0}, "P": {"effective_coordination_number": 3.87, "oxygen_bond_angstrom": 1.535, "share_of_its_oxygens_on_Si": 0.0, "share_of_its_oxygens_on_Hf": 0.45}}, "Si_O_Si_bridges": 48, "oxygens_on_one_Si": 0, "O_O_bonds": 0}, "structure_from_the_learned_potentials": {"cell_angstrom": [10.5, 10.5, 30.0], "elements": "O O O Si O O Si O O Si Si Si O O Si Si O Si O Si O Si Si Si O O Si O Si O O O Si Si O O Si O O Si O O Si O O O O O O O O O O Si O Si Si O O Si O O O O O O O O Si O O O O O O O Hf Hf Hf Hf Hf Hf O Hf O Hf O O O O Hf O Hf O O O Hf O O Hf O O O O O O Hf Hf O O O O Hf Hf O O O O O O O O O O Hf O O O O O Hf Hf Hf Hf O Hf O Hf O O O O O Hf O P O O O O P O O P Al O O O O O O P O P P O O O Al O", "tags": "10010000100000111011110111110010001010000100001011110011000110000111010121122221211111121222112222112211111121212121211121222121221122221212122111111111111111111111111111", "positions_angstrom": [[1.156, 10.001, 12.745], [1.394, 6.51, 7.485], [8.62, 4.161, 5.228], [0.561, 6.327, 10.941], [8.257, 10.079, 8.768], [5.277, 7.773, 5.7], [3.845, 8.242, 6.268], [9.301, 0.424, 6.666], [4.991, 8.336, 10.235], [4.896, 7.31, 8.978], [1.675, 0.043, 8.854], [8.517, 4.153, 8.356], [9.757, 8.275, 7.399], [2.667, 0.768, 7.816], [8.384, 10.056, 10.349], [6.989, 2.289, 11.145], [5.634, 2.186, 12.033], [6.628, 7.547, 6.554], [4.403, 5.892, 9.642], [2.539, 10.494, 11.952], [4.034, 2.112, 9.952], [7.588, 7.871, 12.128], [4.367, 3.67, 6.271], [4.683, 8.201, 11.846], [9.918, 9.845, 10.865], [10.082, 5.156, 11.495], [8.487, 4.96, 11.279], [0.573, 7.572, 11.998], [2.022, 5.938, 6.103], [6.277, 7.185, 8.12], [7.709, 8.633, 10.731], [3.202, 4.806, 6.136], [3.911, 0.792, 6.806], [8.727, 9.536, 7.317], [6.525, 2.614, 9.609], [3.847, 7.892, 7.872], [10.477, 9.053, 12.152], [3.892, 2.138, 5.848], [4.679, 3.568, 7.86], [0.535, 7.675, 8.206], [0.061, 2.708, 6.397], [7.911, 3.508, 11.746], [7.195, 4.681, 5.898], [7.486, 8.92, 6.486], [1.434, 8.998, 8.45], [0.747, 5.16, 5.386], [8.928, 8.662, 13.001], [3.81, 9.864, 6.025], [0.005, 7.006, 9.584], [7.773, 0.858, 11.093], [6.111, 8.207, 12.667], [3.053, 1.508, 12.307], [7.202, 4.192, 7.436], [10.064, 4.243, 6.048], [7.816, 6.273, 12.014], [3.589, 5.572, 11.037], [5.148, 2.332, 8.788], [7.341, 6.294, 5.837], [0.371, 0.977, 8.652], [4.106, 2.49, 11.533], [2.178, 0.003, 10.377], [2.702, 7.331, 5.513], [9.688, 4.899, 7.499], [8.979, 2.593, 8.472], [5.714, 4.137, 5.42], [2.007, 5.692, 10.731], [3.844, 4.092, 11.643], [8.225, 4.988, 9.691], [9.943, 1.676, 7.521], [3.999, 6.749, 12.069], [5.21, 1.019, 7.802], [3.713, 9.419, 12.257], [10.01, 0.816, 24.772], [1.449, 1.729, 18.713], [10.016, 9.581, 21.088], [1.26, 3.209, 22.756], [3.013, 4.626, 23.237], [1.26, 1.964, 24.344], [8.266, 7.208, 24.347], [9.838, 5.502, 19.113], [6.512, 4.627, 23.237], [8.269, 3.05, 20.699], [7.203, 1.678, 19.854], [8.268, 8.232, 20.63], [0.505, 1.86, 15.949], [3.009, 0.424, 19.568], [9.934, 8.112, 15.494], [8.272, 8.458, 22.765], [1.831, 4.405, 15.647], [1.262, 5.737, 22.957], [10.013, 9.872, 23.25], [1.264, 8.458, 22.764], [3.247, 5.459, 19.271], [1.285, 4.412, 18.917], [10.016, 8.504, 24.726], [3.012, 8.506, 24.72], [8.261, 1.961, 24.342], [3.01, 3.259, 24.712], [6.552, 7.078, 20.982], [6.625, 5.575, 19.538], [10.011, 3.257, 24.717], [4.761, 0.488, 22.953], [10.285, 7.059, 20.405], [10.293, 10.353, 17.261], [6.516, 9.555, 20.986], [4.919, 6.631, 19.192], [4.776, 8.155, 20.642], [10.126, 0.209, 19.293], [4.763, 5.741, 22.949], [8.34, 9.666, 19.139], [6.509, 3.258, 24.708], [8.205, 6.796, 19.184], [3.01, 9.874, 23.246], [6.45, 0.079, 19.09], [3.016, 6.064, 24.765], [6.695, 4.398, 21.129], [8.264, 0.484, 22.958], [0.061, 6.701, 17.492], [8.239, 4.257, 19.128], [2.819, 4.458, 20.987], [3.011, 0.818, 24.768], [10.056, 4.387, 21.001], [1.259, 0.486, 22.959], [4.759, 3.214, 22.754], [6.511, 9.875, 23.246], [2.825, 7.103, 20.36], [6.513, 6.064, 24.764], [2.719, 1.673, 20.969], [8.267, 3.209, 22.756], [8.264, 5.737, 22.953], [1.359, 3.194, 17.174], [1.334, 3.057, 20.62], [4.76, 1.964, 24.338], [4.764, 7.21, 24.344], [10.012, 6.062, 24.77], [10.013, 4.624, 23.242], [8.651, 1.593, 16.86], [1.263, 7.209, 24.348], [1.37, 9.662, 19.252], [6.514, 8.506, 24.717], [3.055, 9.534, 21.167], [4.762, 8.463, 22.761], [6.509, 0.818, 24.766], [1.286, 8.305, 20.746], [7.117, 9.103, 15.158], [4.779, 2.878, 17.937], [6.638, 1.052, 14.926], [7.801, 5.549, 16.924], [8.196, 3.653, 15.293], [3.822, 5.854, 14.908], [9.864, 0.876, 16.228], [9.896, 4.128, 17.176], [4.936, 4.126, 18.855], [8.797, 4.717, 16.213], [7.269, 2.279, 15.966], [6.41, 10.438, 17.111], [5.983, 2.849, 17.019], [9.737, 5.669, 15.286], [4.633, 9.585, 19.222], [2.893, 5.9, 17.314], [1.508, 6.829, 15.424], [6.09, 10.221, 15.585], [4.694, 1.564, 18.759], [0.064, 6.846, 15.994], [2.682, 5.695, 15.79], [3.435, 3.022, 17.238], [4.694, 9.912, 15.281], [9.991, 1.858, 20.413], [8.763, 9.148, 14.774], [9.49, 0.223, 14.893]]}, "structure_after_r2SCAN": {"cell_angstrom": [10.5, 10.5, 30.0], "elements": "O O O Si O O Si O O Si Si Si O O Si Si O Si O Si O Si Si Si O O Si O Si O O O Si Si O O Si O O Si O O Si O O O O O O O O O O Si O Si Si O O Si O O O O O O O O Si O O O O O O O Hf Hf Hf Hf Hf Hf O Hf O Hf O O O O Hf O Hf O O O Hf O O Hf O O O O O O Hf Hf O O O O Hf Hf O O O O O O O O O O Hf O O O O O Hf Hf Hf Hf O Hf O Hf O O O O O Hf O P O O O O P O O P Al O O O O O O P O P P O O O Al O", "tags": "10010000100000111011110111110010001010000100001011110011000110000111010121122221211111121222112222112211111121212121211121222121221122221212122111111111111111111111111111", "positions_angstrom": [[1.175, 9.999, 12.742], [1.394, 6.51, 7.485], [8.62, 4.161, 5.228], [0.576, 6.327, 10.937], [8.257, 10.079, 8.768], [5.277, 7.773, 5.7], [3.845, 8.242, 6.268], [9.301, 0.424, 6.666], [5.001, 8.336, 10.235], [4.896, 7.31, 8.978], [1.675, 0.043, 8.854], [8.517, 4.153, 8.356], [9.757, 8.275, 7.399], [2.667, 0.768, 7.816], [8.395, 10.046, 10.353], [6.998, 2.282, 11.138], [5.644, 2.177, 12.022], [6.628, 7.547, 6.554], [4.414, 5.892, 9.641], [2.553, 10.49, 11.949], [4.038, 2.114, 9.95], [7.611, 7.864, 12.146], [4.367, 3.67, 6.271], [4.703, 8.198, 11.849], [9.927, 9.844, 10.875], [10.095, 5.155, 11.484], [8.5, 4.956, 11.277], [0.604, 7.579, 11.978], [2.022, 5.938, 6.103], [6.277, 7.185, 8.12], [7.741, 8.619, 10.746], [3.202, 4.806, 6.136], [3.911, 0.792, 6.806], [8.727, 9.536, 7.317], [6.528, 2.608, 9.602], [3.847, 7.892, 7.872], [10.494, 9.051, 12.158], [3.892, 2.138, 5.848], [4.679, 3.568, 7.86], [0.535, 7.675, 8.206], [0.061, 2.708, 6.397], [7.926, 3.5, 11.728], [7.195, 4.681, 5.898], [7.486, 8.92, 6.486], [1.434, 8.998, 8.45], [0.747, 5.16, 5.386], [8.973, 8.623, 13.018], [3.81, 9.864, 6.025], [0.012, 6.998, 9.578], [7.777, 0.849, 11.088], [6.131, 8.214, 12.664], [3.065, 1.504, 12.303], [7.202, 4.192, 7.436], [10.064, 4.243, 6.048], [7.827, 6.266, 12.014], [3.604, 5.572, 11.039], [5.148, 2.332, 8.788], [7.341, 6.294, 5.837], [0.371, 0.977, 8.652], [4.116, 2.487, 11.532], [2.19, -0.003, 10.372], [2.702, 7.331, 5.513], [9.688, 4.899, 7.499], [8.979, 2.593, 8.472], [5.714, 4.137, 5.42], [2.025, 5.701, 10.724], [3.857, 4.09, 11.637], [8.23, 4.991, 9.688], [9.943, 1.676, 7.521], [4.024, 6.745, 12.071], [5.21, 1.019, 7.802], [3.732, 9.42, 12.248], [10.271, 0.525, 24.895], [1.704, 1.498, 18.798], [10.265, 9.316, 21.2], [1.521, 2.918, 22.879], [3.274, 4.335, 23.36], [1.521, 1.672, 24.467], [8.527, 6.917, 24.47], [10.075, 5.249, 19.243], [6.773, 4.336, 23.359], [8.525, 2.777, 20.82], [7.456, 1.417, 19.944], [8.515, 7.967, 20.756], [0.7, 1.646, 16.036], [3.253, 0.161, 19.666], [9.983, 7.871, 15.557], [8.533, 8.166, 22.887], [2.037, 4.284, 15.847], [1.523, 5.446, 23.08], [10.274, 9.581, 23.373], [1.525, 8.167, 22.886], [3.48, 5.225, 19.373], [1.517, 4.185, 19.008], [10.277, 8.214, 24.849], [3.273, 8.215, 24.843], [8.522, 1.67, 24.465], [3.271, 2.968, 24.835], [6.799, 6.818, 21.114], [6.871, 5.311, 19.679], [10.272, 2.966, 24.84], [5.022, 0.197, 23.076], [10.548, 6.797, 20.522], [10.52, 10.125, 17.352], [6.773, 9.291, 21.1], [5.163, 6.374, 19.332], [5.023, 7.896, 20.765], [10.365, -0.056, 19.401], [5.024, 5.45, 23.072], [8.585, 9.395, 19.242], [6.77, 2.967, 24.831], [8.447, 6.529, 19.327], [3.271, 9.584, 23.369], [6.71, -0.189, 19.201], [3.278, 5.773, 24.888], [6.958, 4.119, 21.255], [8.525, 0.193, 23.08], [0.174, 6.52, 17.603], [8.496, 3.989, 19.262], [3.063, 4.188, 21.076], [3.272, 0.527, 24.891], [10.313, 4.112, 21.124], [1.52, 0.195, 23.082], [5.02, 2.923, 22.876], [6.772, 9.584, 23.368], [3.067, 6.839, 20.484], [6.774, 5.773, 24.887], [2.946, 1.391, 21.07], [8.528, 2.918, 22.878], [8.525, 5.446, 23.076], [1.58, 2.959, 17.285], [1.588, 2.801, 20.735], [5.021, 1.673, 24.461], [5.026, 6.919, 24.466], [10.273, 5.771, 24.892], [10.274, 4.333, 23.364], [8.859, 1.357, 16.973], [1.524, 6.918, 24.471], [1.609, 9.412, 19.365], [6.775, 8.215, 24.84], [3.306, 9.265, 21.279], [5.024, 8.172, 22.884], [6.77, 0.526, 24.889], [1.537, 8.052, 20.868], [7.219, 8.888, 15.208], [5.006, 2.654, 18.063], [6.814, 0.844, 15.03], [7.969, 5.267, 17.069], [8.4, 3.41, 15.408], [3.947, 5.818, 15.032], [10.074, 0.654, 16.331], [10.101, 3.885, 17.291], [5.188, 3.881, 18.997], [8.982, 4.466, 16.352], [7.474, 2.044, 16.089], [6.631, 10.212, 17.209], [6.191, 2.625, 17.124], [9.892, 5.436, 15.414], [4.89, 9.328, 19.34], [3.079, 5.846, 17.461], [1.619, 6.688, 15.554], [6.24, 10.028, 15.697], [4.912, 1.328, 18.855], [0.17, 6.649, 16.107], [2.839, 5.61, 15.949], [3.662, 2.866, 17.378], [4.824, 9.773, 15.436], [10.245, 1.59, 20.51], [8.871, 8.97, 14.851], [9.666, 0.005, 14.999]]}, "run_times": ["melt and quench of 2 cells with the learned potential PET-MAD, 64 runs (170 atoms): 2,314 to 6,516 s each on 4 vCPUs (AMD EPYC, Intel Xeon).", "r²SCAN relaxation, 128 runs (170 atoms): 113 to 1,440 s each on 16 vCPUs (AMD EPYC, Intel Xeon).", "HSE06 single point, 3 runs (170 atoms): 576 to 967 s each on 16 vCPUs (AMD EPYC, Intel Xeon)."]}